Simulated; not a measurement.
{"formula": "Rh3In2S2", "space_group": "R-3m", "property": "surface energy and work function", "of": {"face": "(0 0 0 1)", "terminations": ["In, with S at 0.66 Å beneath it as cut", "S, with Rh3In at 1.61 Å beneath it as cut"]}, "method": {"name": "r²SCAN on a slab", "program": "dft", "known_error": "In our r²SCAN tests, work functions were 0.2 eV too low on average and up to 0.7 (37 faces of 16 crystals), and five elements' mean surface energies within 21% of measurement; compounds' are untested."}, "notes": ["The surface stress is rough: in our test on one face of a metal, it went from 0.8 to 1.9 N/m with the mesh and the thickness.", "The slab's two sides differ, so its energy and stress are their means, and any pair of numbers is in the order of the terminations.", "The slab is bare and stoichiometric. A learned potential (PET-OMat) chose its cut and starting positions, from which r²SCAN relaxed it, with its middle held. A reconstruction may have been missed, and no other thickness was tried."], "values": {"mean_surface_energy_J_per_m2": 0.78, "work_function_eV": [4.37, 5.49], "mean_tensile_surface_stress_averaged_over_directions_N_per_m": 0.9, "outer_atoms_move_out_from_slab_middle_A": [{"In": -0.03}, {"S": -0.05}]}, "structure": {"cell": {"a": 5.632, "c": 13.608}, "sites": [["Rh", "9d", 0.5, 0, 0.5], ["In", "3a", 0, 0, 0], ["In", "3b", 0, 0, 0.5], ["S", "6c", 0, 0, 0.2851]], "relaxed_in": "r²SCAN", "starting_structure": "a calculated one from the Materials Project", "slab": {"atoms": 21, "thickness_A": 13.6, "surface_cell": {"a": 5.63, "b": 5.63, "gamma": 120.0}}}, "ground_state": {"method": "r²SCAN", "program": "dft", "energy_above_hull_meV_per_atom": 0, "magnetic_order": "none"}, "notes_on_the_results": {"notes": ["The cut breaks 10.9 Rh–In (2.79 Å) and 7.3 In–S (2.92 Å) bonds per nm², besides 10.9 In–S (3.32 Å) contacts, for the two new faces together.", "Another cut of this face gives 0.74 J/m²."]}, "run_times": {"this_property": ["The learned potential PET-OMat, first guess at the structure, which DFT may not use (7 atoms): 10 s on 4 vCPUs (Intel Xeon).", "The learned potential PET-OMat, screening and relaxations of candidate slabs, 3 runs (at most 112 atoms): from 47 s (1 face) to 4.2 min (12 faces) on 16 vCPUs (AMD EPYC), summing to 6.0 min.", "r²SCAN relaxation in a fixed cell, 5 runs (cell with vacuum): from 20 s (21 atoms, 49 k-points, 5 steps) to 68 s (28 atoms, 49 k-points, 6 steps) on 16 vCPUs (AMD EPYC), summing to 3.9 min.", "r²SCAN single point, 7 runs: from 19 s (21 atoms, 100 k-points, cell with vacuum) to 76 s (42 atoms, 60 k-points, cell with vacuum) on 16 vCPUs (AMD EPYC), summing to 6.3 min.", "r²SCAN single point, 3 runs (7 atoms): from 38 s (1,500 k-points) to 84 s (1,700 k-points) on 4 vCPUs (AMD EPYC), summing to 2.7 min.", "Together these used 4.5 vCPU-hours.", "These runs were for 5 cuts of its faces together."]}}